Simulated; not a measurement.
{"formula": "YF3", "space_group": "Pnma", "property": "point defect", "of": {"defect": "interstitial Li"}, "method": {"name": "r²SCAN supercell at one k-point, searched from several starting structures in PBEsol, corrected for its size, and set against HSE06's band edges", "program": "VASP 6.6.1, with our DFT code for the band edges and the permittivity, and pydefect 0.10.1 for the correction", "known_error": "This sort of defect wasn't checked systematically, but donors' levels deeper than 0.1 eV were 0.4 eV from measured ones on average, and anion vacancies' 0.6 eV; formation energies were 0.5 eV off for Schottky and Frenkel pairs, nearly all in halides, and a like calculation of neutral oxygen vacancies was 0.8 eV off."}, "notes": ["Charges from +1 to −3 were calculated, in a supercell of 96 atoms whose images lie 10.3 Å apart. There, at one mean-value k-point, away from Γ, VASP relaxed 26 defect structures with PBEsol, and then, with r²SCAN, the best at each charge that the defect held. A relaxation stops, often at its first step in the second functional, once it is predicted to gain under 4 meV more in the first or 8 meV in the second, and that gain is counted. One that runs out of steps may have up to 50 meV left. The size correction (after Kumagai and Oba) uses a static permittivity of 9.2 to 14.1 by axis.", "A charge more negative than 0 would be unusual for this defect, and isn't counted. Its last electrons may be trapped on the host's atoms beside it. Whether a charge more negative than 0 is stable isn't known, since that turns on an energy that this method can't give.", "Only its likeliest places were calculated, so a lower one may have been missed. Only the nearest neighbours are listed, so longer bonds may be left out. HSE06 often makes so wide a gap too narrow, by a few tenths of an eV or, in the widest, by over 2 eV, so levels may lie further from one edge or both than is given, and one just inside the true gap may be missed. The edges' error also passes into the formation energies of charged states, and of those with a shallow or localised carrier.", "The remaining notes are on the crystal's structure and ground state.", "The gap of a halide in r²SCAN is typically 25 to 35% too narrow, by our tests."], "caution": "Some of these results are doubtful; see the notes after them.", "structure": {"cell": {"a": 6.378, "b": 6.862, "c": 4.375}, "sites": [["Y", "4c", 0.1311, 0.25, 0.0621], ["F", "4c", 0.4775, 0.25, 0.912], ["F", "8d", 0.1653, 0.5632, 0.8798]], "relaxed_in": "r²SCAN", "starting_structure": "a measured one from the Crystallography Open Database"}, "values": {"host_band_gap_eV": 10.26, "stable_charges": [1, 0], "further_charges_may_be_stable": true, "transition_levels": [{"charges": "+1/0", "above_valence_band_eV": 9.05, "below_conduction_band_eV": 1.2}], "formation_energy_with_fermi_level_at_valence_band_top_eV": {"+1": -6.73, "0": 2.32}, "formation_energy_with_fermi_level_in_mid_gap_eV": -1.6, "growth_for_these_energies": {"favours_the_defect": "most", "chemical_potentials_from_elements_at_0_K_eV": {"Li": -0.42}, "in_equilibrium_with": ["elemental Y", "solid LiYF₄ from the Materials Project"]}, "unpaired_electrons": {"+1": 0, "0": 1}, "capture_of_a_carrier": {"charge_before": 0, "captures": "hole", "zero_phonon_line_eV": 9.05, "relaxation_energy_eV": 1.56, "mean_phonon_energy_meV": 47, "huang_rhys_factor": 33.4, "classical_barrier_to_nonradiative_capture_eV": 9.02, "emission_peak_if_radiative_eV": 7.5, "emission_width_at_300_K_eV": 0.75}}, "ground_state": {"method": "r²SCAN", "program": "our DFT code", "energy_above_hull_meV_per_atom": 0, "magnetic_order": "none"}, "notes_on_the_results": {"notes": ["Aligned by the mean electrostatic potential, HSE06's valence-band top lies 1.10 eV below r²SCAN's, and its conduction-band bottom 0.48 eV above r²SCAN's, whose gap is 8.68 eV with the supercell's settings. Unless it is said below, a deep level stays put while those edges move, so its depth changes by that edge's shift.", "With r²SCAN, VASP also ran the states that are stable or nearly so in a larger supercell, of 192 atoms whose images lie 13.7 Å apart, but at a charge of −2, a carrier that was held in the first cell didn't stay localised there. So they all keep the first cell's energies, of which that state's is less sure than usual.", "At a charge of +1, it has 6 F at 1.81 to 2.13 Å. At a charge of 0, with one unpaired electron and 68% of the atoms' spin on one Y, it has 5 F at 1.82 to 1.94 Å. At a charge of −1, it has 5 F at 1.81 to 1.95 Å, and one F atom has moved 0.8 Å towards it. At a charge of −2, with one unpaired electron and 63% of the atoms' spin on one Y, it has 5 F at 1.83 to 1.95 Å, and one F atom has moved 0.7 Å towards it. At a charge of −3, it has 6 F at 1.76 to 2.10 Å, and one F atom has moved 1.3 Å off its site.", "From its element at 0 K, whatever else that would form, it costs 0.42 eV less.", "At a charge of 0 the defect can capture a hole from the valence-band top, which frees 9.05 eV. The atoms then move, by 3.5 amu^½ Å in mass-weighted distance, and give 1.56 eV to phonons, so the emission peaks at 7.50 eV. Of that relaxation, 0.46 eV is the correction for the cell's size, mostly for the ions' polarisation beyond it. The motion and its forces are only those within the cell. By the forces that set off that motion, the phonons' mean energy is 47 meV, and so the Huang–Rhys factor is 33. That makes the band 0.63 eV wide at half its height in the cold, and 0.75 eV at 300 K. The two states' parabolas cross 9.0 eV up, which is the classical barrier to capture without light. Any error in HSE06's gap passes into these energies. Stiff modes rule the phonons' mean energy, so the Huang–Rhys factor is a lower bound. The hole is taken from its band's edge, though by this method it first traps itself in this crystal, by 1.57 eV, which would lower the zero-phonon line by as much. In our tests in GaN, this method's emission peaks were 0.15 to 0.9 eV too low.", "At a charge of −3 at least one starting structure didn't settle, or rearranged the whole cell, and is left out.", "These numbers aren't settled, and are only for information. With the Fermi level at the valence-band top, the formation energy came out at 11.76 eV at a charge of −1, 21.24 eV at −2 and 30.86 eV at −3. Counted from the valence-band top, the runs put the level (0/−1) at 9.44 eV, the level (−1/−2) at 9.48 eV and the level (−2/−3) at 9.63 eV.", "F₂ is taken as no richer than at 1000 K and 1 bar, and all else is at 0 K. With the Fermi level less than 6.73 eV above the valence-band top its energy is below zero, so it would form until it had pushed the Fermi level back."]}, "run_times": {"this_property": ["Our DFT code, r²SCAN single point (16 atoms, 48 k-points): 14 s on 4 vCPUs (Intel Xeon).", "Our DFT code, HSE06 single point with band energies (16 atoms, 45 k-points, bands at 8 k-points): 62 s on 16 vCPUs (AMD EPYC).", "Our DFT code, r²SCAN single point with band energies (16 atoms, 108 k-points, bands at 4 k-points): 7 s on 4 vCPUs (AMD EPYC).", "Our DFT code, r²SCAN DFPT Γ-point phonons, permittivity and Born charges with their ground state (16 atoms, 48 k-points, further k-points of its own for the field's response): 24 s on 16 vCPUs (AMD EPYC).", "pydefect, finite-size charge corrections, 34 runs: 2 to 4 s each on 4 vCPUs, summing to 81 s.", "Its runs, timed or not, include those on the perfect crystal, and any on an element, but not those behind its hull of competing phases."]}}